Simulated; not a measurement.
{"formula": "Na2Mn2Si2O7", "space_group": "P2_1/c", "property": "electric field gradients and quadrupole couplings", "method": {"name": "r²SCAN+U (U = 1.7 eV on Mn)", "program": "dft", "known_error": "In our tests on 74 crystals, none a known magnet or with a U, 83 quadrupole couplings lay typically 10% from the measured ones, but small ones can be far off, and in four salts with nearly degenerate d orbitals Fe's Mössbauer splittings were mostly 1.6 to 3 times too large."}, "notes": ["The gradients are for atoms at rest. Vzz is the tensor's principal value of largest size. A coupling is the size of eQVzz/h, for the isotope's tabulated quadrupole moment Q (Stone, IAEA, INDC(NDS)-0833, 2021). A site's number counts its element's sites in the structure's order.", "The gradients are those of the magnetic state, whose order, uneven filling of the orbitals or slight distortion can give a site a gradient or an asymmetry that the structure's symmetry forbids. Where it makes a site's atoms differ, the largest is given. An NQR line leaves out the hyperfine field of that order, which would split it.", "The remaining notes are on the crystal's structure and ground state.", "In our tests on oxides of divalent Mn or Ni, the gap in r²SCAN with a U was mostly too narrow, by up to 1.8 eV.", "r²SCAN+U can choose the wrong magnetic order, or give one to a crystal that really has none."], "caution": "Some of these results are doubtful; see the notes after them.", "values": {"sites": {"Na1": {"Vzz_1e21_V_per_m2": 1.3, "asymmetry": 0.72, "Vzz_axis": "at 68° to its shortest bond (to O)", "isotope": "23Na", "quadrupole_coupling_size_MHz": 3.27, "highest_NQR_line_MHz": 1.77}, "Na2": {"Vzz_1e21_V_per_m2": -1.21, "asymmetry": 0.63, "Vzz_axis": "at 13° to its shortest bond (to O)", "isotope": "23Na", "quadrupole_coupling_size_MHz": 3.05, "highest_NQR_line_MHz": 1.63}, "Mn1": {"Vzz_1e21_V_per_m2": 5.55, "asymmetry": 0.17, "isotope": "55Mn", "quadrupole_coupling_size_MHz": 44.3, "highest_NQR_line_MHz": 13.2}, "Mn2": {"Vzz_1e21_V_per_m2": 4.49, "asymmetry": 0.98, "isotope": "55Mn", "quadrupole_coupling_size_MHz": 35.8, "highest_NQR_line_MHz": 9.52}, "Si1": {"Vzz_1e21_V_per_m2": -2.22, "asymmetry": 0.95}, "Si2": {"Vzz_1e21_V_per_m2": 3.48, "asymmetry": 0.44}, "O1": {"Vzz_1e21_V_per_m2": 3.98, "asymmetry": 0.5, "isotope": "17O", "quadrupole_coupling_size_MHz": 2.46, "highest_NQR_line_MHz": 0.708}, "O2": {"Vzz_1e21_V_per_m2": 4.67, "asymmetry": 0.45, "isotope": "17O", "quadrupole_coupling_size_MHz": 2.89, "highest_NQR_line_MHz": 0.836}, "O3": {"Vzz_1e21_V_per_m2": 4.62, "asymmetry": 0.38, "isotope": "17O", "quadrupole_coupling_size_MHz": 2.86, "highest_NQR_line_MHz": 0.836}, "O4": {"Vzz_1e21_V_per_m2": 6.25, "asymmetry": 0.6, "isotope": "17O", "quadrupole_coupling_size_MHz": 3.87, "highest_NQR_line_MHz": 1.09}, "O5": {"Vzz_1e21_V_per_m2": 4.59, "asymmetry": 0.55, "isotope": "17O", "quadrupole_coupling_size_MHz": 2.84, "highest_NQR_line_MHz": 0.81}, "O6": {"Vzz_1e21_V_per_m2": 3.71, "asymmetry": 0.59, "isotope": "17O", "quadrupole_coupling_size_MHz": 2.3, "highest_NQR_line_MHz": 0.65}, "O7": {"Vzz_1e21_V_per_m2": 4.59, "asymmetry": 0.5, "isotope": "17O", "quadrupole_coupling_size_MHz": 2.84, "highest_NQR_line_MHz": 0.816}}}, "structure": {"cell": {"a": 5.719, "b": 13.318, "c": 10.458, "beta": 123.27}, "sites": [["Na", "4e", 0.0532, 0.1645, 0.381], ["Na", "4e", 0.4128, 0.2472, 0.6933], ["Mn", "4e", 0.2189, 0.0802, 0.8822], ["Mn", "4e", 0.4317, 0.0075, 0.2925], ["Si", "4e", 0.1528, 0.6188, 0.4716], ["Si", "4e", 0.2667, 0.6676, 0.9508], ["O", "4e", 0.0204, 0.0598, 0.192], ["O", "4e", 0.042, 0.1648, 0.9762], ["O", "4e", 0.0592, 0.1556, 0.682], ["O", "4e", 0.3406, 0.709, 0.4593], ["O", "4e", 0.3381, 0.6344, 0.1183], ["O", "4e", 0.3932, 0.5392, 0.5917], ["O", "4e", 0.4863, 0.6162, 0.9183]], "relaxed_in": "r²SCAN+U (U = 1.7 eV on Mn)", "starting_structure": "a measured one from the Crystallography Open Database"}, "ground_state": {"method": "r²SCAN+U", "program": "dft", "energy_above_hull_meV_per_atom": 3, "magnetic_order": "antiferromagnetic"}, "notes_on_the_results": {"notes": ["Where the asymmetry is near 1, Vzz's sign and axis say little."]}, "run_times": {"this_property": ["r²SCAN+U single point with electric field gradients (52 atoms, 60 k-points, spin-polarised): 96 s on 16 vCPUs (AMD EPYC)."]}}